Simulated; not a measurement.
{"formula": "YbHfP2", "space_group": "R-3m", "property": "band gap", "method": {"name": "HSE06, without phonons or spin–orbit coupling, but for the values that name the coupling", "program": "dft", "known_error": "In our tests HSE06 closed several narrow gaps, of up to 0.3 eV, and an optical one of 0.75 eV. A zero can also be false where the real crystal has a lower symmetry."}, "notes": ["The remaining notes are on the crystal's structure and ground state.", "r²SCAN binds trivalent Yb too weakly, by about 0.6 eV for each Yb atom beyond its usual error, and divalent YbCl₂ by 0.4, in our tests against measurement. It also puts Yb's filled 4f levels too high, which narrows the gap of a compound of divalent Yb or closes it."], "caution": "The crystal's structure or ground state is in some doubt; see the notes after the results.", "values": {"band_gap_eV": 0.0, "band_gap_with_spin_orbit_eV": 0.0}, "structure": {"cell": {"a": 3.799, "c": 19.006}, "sites": [["Yb", "3a", 0, 0, 0], ["Hf", "3b", 0, 0, 0.5], ["P", "6c", 0, 0, 0.2443]], "relaxed_in": "r²SCAN", "starting_structure": "a guess, made by putting other elements into another crystal's structure, and relaxing or resizing it with learned potentials"}, "ground_state": {"method": "r²SCAN", "program": "dft", "energy_above_hull_meV_per_atom": 0, "band_gap_eV": 0.0, "band_gap_with_spin_orbit_eV": 0.0, "magnetic_order": "none"}, "notes_on_the_results": {"notes": ["When HSE06 is made self-consistent with spin–orbit coupling, there is still no gap.", "The remaining notes are on the crystal's structure and ground state.", "Spin–orbit coupling takes the ground state's density of states at the Fermi level from 0.39 to 0.90 per eV per atom. So large a change may come from a sharp peak, and is then unreliable."]}, "run_times": {"this_property": ["HSE06 single point with band energies (4 atoms, 196 k-points, bands at 3 k-points): 68 s on 16 vCPUs (Intel Xeon).", "r²SCAN+SOC single point with band energies (4 atoms, 432 k-points, with a search for the band edges over many further k-points): 8 s on 16 vCPUs (Intel Xeon).", "HSE06+SOC single point with band energies (4 atoms, 196 k-points, bands at 3 k-points): 4.2 min on 16 vCPUs (Intel Xeon).", "Together these used 87 vCPU-minutes."]}}